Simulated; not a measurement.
{"formula": "BaYMn2O6", "space_group": "C2/m", "property": "band gap", "method": {"name": "HSE06, without phonons or spin–orbit coupling", "program": "dft", "known_error": "In our tests HSE06 and r²SCAN disagreed on which magnets are half-metals, as on Co₂MnSi and Co₂FeSi, and we have no test of one spin's gap against measurement."}, "notes": ["HSE06 exaggerates a metal's splitting of the spins, and can make a half-metal of one that really has no such gap, or no moments.", "The calculation keeps the crystal's symmetry, so it could miss a gap that needs orbitals or charges to order, or atoms to pair.", "The remaining notes are on the crystal's structure and ground state.", "r²SCAN+U can choose the wrong magnetic order, or give one to a crystal that really has none."], "caution": "The crystal's structure or ground state is in some doubt; see the notes after the results.", "structure": {"cell": {"a": 7.846, "b": 7.672, "c": 7.717, "beta": 90.47}, "sites": [["Ba", "4i", 0.2474, 0, 0.4954], ["Y", "4i", 0.2333, 0, 0.9933], ["Mn", "8j", 0.0011, 0.251, 0.2418], ["O", "4g", 0, 0.1974, 0], ["O", "4h", 0, 0.2677, 0.5], ["O", "4i", 0.0282, 0, 0.7436], ["O", "4i", 0.4712, 0, 0.8049], ["O", "8j", 0.2482, 0.2758, 0.7849]], "relaxed_in": "r²SCAN+U (U = 1.7 eV on Mn)", "starting_structure": "a calculated one from the Materials Project"}, "values": {"band_gap_eV": 0.0, "gap_of_one_spin_eV": 4.31, "sizes_of_the_largest_moments_within_atomic_spheres_μB": {"Mn": 3.13}}, "ground_state": {"method": "r²SCAN+U", "program": "dft", "energy_above_hull_meV_per_atom": 60, "band_gap_eV": 0.0, "magnetic_order": "ferromagnetic"}, "notes_on_the_results": {"notes": ["It is a half-metal in HSE06: the minority spin has a gap of 4.31 eV, with the Fermi level about 2.0 eV above the gap's lower edge.", "In r²SCAN+U it is a half-metal too.", "The remaining notes are on the crystal's structure and ground state.", "The crystal comes out as a metal with its U, which suits insulators: a U favours moments, and an order of charges or orbitals that would open a gap can be missed."]}, "run_times": {"this_property": ["HSE06 single point with band energies, 2 runs (20 atoms, 75 k-points, bands at 9 k-points, spin-polarised): 11 to 12 min each on 16 vCPUs (AMD EPYC).", "PBEsol+U single point, 6 runs (20 atoms, 16 k-points, spin-polarised): 8 to 11 s each on 4 vCPUs (AMD EPYC), summing to 57 s.", "PBEsol+U search for the lowest filling of the orbitals (20 atoms, 16 k-points, spin-polarised, light settings): 7 s on 4 vCPUs (AMD EPYC).", "Together these used 6.2 vCPU-hours."]}}